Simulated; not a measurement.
{"material": "amorphous Si₆₄Al₃₆ oxide", "nominal_atomic_percent": {"Al": 12.77, "O": 64.54, "Si": 22.7}, "how_its_cells_were_made": "The learned potential PET-MAD-S 1.6 cooled 6 melts of about 100 atoms (starting temperature 4000 to 4400 K) at 88 to 96 K/ps, with its pressure corrected to DFT's, to 45% of their starting temperature, and then to 300 K in a few ps. VASP, in r²SCAN+rVV10 without spin, then relaxed each glass's atoms and volume at 0 K. Springs kept the hot anions from pairing. So fast a quench leaves more disorder than a real glass has, and the composition may really crystallise or unmix.", "cell": "Number 3 of 6. One cell's values scatter about the glass's.", "atoms_in_the_cell": {"Al": 14, "O": 67, "Si": 23}, "structure": {"method": "A learned potential's quench, last relaxed in r²SCAN+rVV10 by our DFT code.", "cubic_cell_side_angstrom": 11.364, "positions_angstrom": {"Al": [[0.73, 4.82, 4.75], [0.33, 7.46, 5.33], [11.34, 9.82, 11.05], [7.04, 3.53, 6.91], [8.93, 7.98, 11.03], [8.88, 8.98, 4.75], [5.73, 7.91, 9.4], [9.84, 10.15, 7.44], [2.13, 6.7, 7.32], [0.88, 1.84, 6.06], [9.73, 1.84, 2.18], [0.19, 4.72, 7.39], [7.17, 3.23, 10.2], [5.8, 9.25, 6.15]], "O": [[6.1, 3.6, 3.27], [1.9, 4.05, 3.77], [3.97, 3.55, 5.31], [1.97, 8.87, 10.8], [2.18, 1.68, 4.95], [7.93, 5.41, 3.61], [6.35, 10.83, 6.11], [1.74, 6.16, 11.0], [2.17, 10.7, 6.16], [0.88, 0.95, 7.78], [8.62, 9.67, 3.23], [1.56, 7.84, 1.68], [10.74, 10.22, 1.28], [1.36, 3.62, 10.63], [0.8, 3.56, 6.3], [8.1, 1.05, 4.9], [4.2, 9.01, 5.64], [2.56, 10.38, 8.71], [9.08, 3.04, 3.18], [1.2, 6.7, 3.97], [9.01, 6.66, 0.83], [10.11, 7.9, 5.15], [6.38, 1.99, 6.68], [10.4, 4.85, 4.49], [8.49, 0.54, 1.44], [8.17, 3.9, 5.67], [2.75, 7.69, 8.6], [5.83, 8.54, 1.64], [5.54, 3.52, 9.82], [9.68, 0.28, 8.31], [10.84, 2.3, 0.93], [4.52, 9.04, 9.88], [6.22, 8.36, 7.71], [7.42, 1.6, 10.67], [5.59, 5.59, 4.91], [5.66, 1.15, 4.21], [7.37, 8.37, 5.58], [10.36, 8.61, 10.36], [8.39, 9.37, 0.85], [3.43, 4.75, 9.37], [0.66, 6.01, 6.28], [7.87, 4.23, 0.06], [10.05, 0.38, 3.23], [5.72, 6.01, 2.26], [0.16, 9.77, 7.62], [7.74, 3.96, 8.55], [5.41, 4.49, 7.33], [10.74, 2.37, 9.62], [10.01, 4.81, 7.95], [6.31, 10.78, 0.33], [3.8, 2.4, 2.93], [6.04, 1.63, 1.61], [2.07, 9.18, 3.95], [10.42, 4.61, 11.08], [0.26, 11.27, 10.14], [7.05, 8.32, 10.57], [9.51, 10.42, 5.66], [10.69, 1.37, 5.55], [3.41, 5.91, 6.48], [1.75, 8.15, 6.21], [3.89, 7.2, 0.56], [1.26, 5.45, 8.56], [5.61, 6.21, 9.34], [3.75, 7.43, 3.11], [7.9, 6.32, 7.33], [8.71, 6.16, 9.82], [8.84, 8.79, 7.8]], "Si": [[9.6, 0.51, 4.83], [9.31, 10.43, 1.98], [2.16, 7.74, 3.18], [7.03, 0.84, 0.63], [6.35, 5.16, 3.51], [2.65, 9.32, 5.47], [2.31, 7.48, 0.31], [1.96, 4.96, 9.95], [2.92, 2.89, 4.22], [1.44, 10.71, 7.61], [5.0, 4.77, 9.02], [2.99, 9.01, 9.44], [8.63, 5.35, 8.41], [4.52, 4.92, 5.95], [5.4, 2.18, 3.0], [7.72, 7.89, 7.14], [10.97, 0.88, 9.05], [4.83, 7.28, 1.9], [9.0, 5.34, 11.3], [8.93, 4.26, 4.27], [6.6, 0.92, 5.51], [6.78, 9.27, 0.55], [11.18, 3.18, 10.99]]}}, "density": {"method": "The volume that VASP's r²SCAN+rVV10 gave after the learned potential's quench.", "known_error": "It was 4% from the measured density (root mean square) in 45 oxide glasses and dense films.", "g_per_cm3": 2.37}, "thermal_conductivity": {"method": "Calculated by the harmonic theory of Allen and Feldman, in r²SCAN+rVV10 without spin, by our plane-wave PAW DFT code. That relaxed the cell's atoms again at its volume, to 0.003 eV/Å, and found its force constants by perturbation theory, at 500 eV and Γ. They were interpolated to 4×4×4 wavevectors, with the long-ranged forces of the Born charges. A mode's diffusivity sums its couplings to the others by the heat flux, and we gave that sum's delta function a Gaussian's standard deviation of 1.4 meV, which is four spacings of the lower half of the modes. The modes have Bose–Einstein statistics, and the structure is frozen at every temperature. Anharmonicity, the long free paths of sound waves, any electrons' heat and a film's interfaces are left out.", "known_error": "It usually reads low, and it failed its check on films. For about 55 bulk oxide glasses at room temperature, it gave a median 0.8 of the measured value, and 0.65 to 1.1 for eight in ten. About a quarter of those were measured as diffusivities, which we multiplied by our own heat capacities. For 19 oxide and nitride films the median was 0.8 too, but that range was 0.5 to 1.6, and it predicted the changes between one laboratory's films no better than assuming none. In–Zn and In–Ga–Zn oxides read 0.45 to 0.75, and no oxide of Hf or Zr could be checked. Other temperatures are nearly unchecked, and the cold values can be much lower still, as Si₃N₄'s was at 100 K.", "at_300_k_w_per_m_k": 0.913, "along_x_y_and_z_at_300_k_w_per_m_k": [0.932, 0.938, 0.867], "by_temperature_w_per_m_k": {"100 K": 0.442, "150 K": 0.623, "200 K": 0.75, "250 K": 0.843, "300 K": 0.913, "400 K": 1.01, "500 K": 1.07, "600 K": 1.1}}, "dielectric_response": {"method": "Perturbation theory in r²SCAN+rVV10 by our DFT code, on a shifted 2×2×2 mesh, with the ions' part from the harmonic modes at Γ. One soft mode can dominate that part in a cell.", "known_error": "These weren't themselves checked against measurements. In 356 oxide cells both constants were a median 2% above those of a method in VASP, whose static constant erred by about 25% against measured oxides. That one was 1.6 to 1.8 times too high for five of nine films with much La or Zr, and only 0.4 to 0.6 of the four highest measured constants, those of Nb₂O₅, SrTa₂O₆, LaLuO₃ and a bismuth borate.", "electronic_dielectric_constant": 2.27, "static_dielectric_constant": 5.09, "mean_born_charges_e": {"Al": 2.67, "O": -1.64, "Si": 3.16}}, "run_times": ["r²SCAN+rVV10 relaxation, perturbation theory with a field and Allen–Feldman sums in our DFT code (104 atoms): 438 s on 16 vCPUs (AMD EPYC)."]}